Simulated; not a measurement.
{"formula": "RbSrTiF6", "space_group": "Imma", "property": "refractive index and optical absorption", "method": {"name": "r²SCAN+U by independent particles, moved to HSE06's gap, without excitons, local fields, phonons or spin–orbit coupling", "program": "dft", "known_error": "We have no test on magnets, and in our tests on 54 other crystals with direct gaps over 1.2 eV, it missed the refractive index measured below the gap by 3% on average."}, "notes": ["In a magnet one shift for all transitions is crude, and those within an ion's own shell, which colour many such crystals, are missing.", "The onsets share the error of HSE06's gap. In our tests on 44 magnetic insulators of 3d metals, HSE06 missed the measured gap, mostly an edge of absorption, by 0.7 eV on average, and was usually too wide.", "Coordinates of k are in the reciprocal axes of the conventional cell.", "The remaining notes are on the crystal's structure and ground state.", "In our tests on five chlorides and bromides, the gap in r²SCAN with a U was up to 1.5 eV too narrow. We have tested no fluoride, whose gap may be several eV too narrow.", "r²SCAN+U can choose the wrong magnetic order, or give one to a crystal that really has none.", "A U can give moments to a compound with one d electron that really has none, as it does the metal SrVO₃, and VO₂, whose ions really pair."], "caution": "Some of these results are doubtful; see the notes after them.", "values": {"refractive_index_at_long_wavelengths": 1.46, "electronic_permittivity": 2.13, "refractive_index_at_589_nm": 1.47, "refractive_index_at_589_nm_by_polarisation": {"along a": 1.45, "along b": 1.48, "along c": 1.48}, "birefringence_at_long_wavelengths": 0.031, "birefringence_at_589_nm": 0.032, "abbe_number": 74, "onset_of_direct_absorption_at_1_per_μm_eV": 5.4, "onset_above_band_gap_eV": 2.13, "onset_of_direct_absorption_at_10_per_μm_eV": 7.91, "direct_absorption_at_589_nm_per_μm": 0, "efficiency_of_an_ideal_solar_cell_0.5_μm_thick_by_direct_absorption_percent": 0.2}, "structure": {"cell": {"a": 7.525, "b": 7.932, "c": 10.287}, "sites": [["Rb", "4e", 0, 0.25, 0.5962], ["Sr", "4a", 0, 0, 0], ["Ti", "4c", 0.25, 0.25, 0.25], ["F", "4e", 0, 0.25, 0.1743], ["F", "4e", 0, 0.25, 0.8754], ["F", "16j", 0.215, 0.073, 0.3783]], "relaxed_in": "r²SCAN+U (U = 1.4 eV on Ti)", "starting_structure": "a calculated one from the Alexandria database"}, "ground_state": {"method": "r²SCAN+U", "program": "dft", "energy_above_hull_meV_per_atom": 47, "magnetic_order": "ferromagnetic", "kind_of_order_is_decided_in_this_method": false}, "notes_on_the_results": {"notes": ["Every transition is moved up by 1.23 eV, which makes the least direct gap 3.29 eV, as in HSE06. That is also its band gap, to within 0.02 eV.", "The transition across r²SCAN+U's least direct gap, at the zone-boundary point k = (0, 0, 1), is forbidden or nearly so: its Kane energy 2|p|²/m is under 0.01 eV. No transition at that point up to 3.0 eV higher has a mean Kane energy of 1 eV.", "Direct absorption that is under 1 per μm, but can still matter in a thick piece, begins at the least direct gap of 3.29 eV.", "Some polarisation reaches 1 per μm at 3.58 eV, but from 3.63 to 5.19 eV none does, and only at 7.58 eV do they all. By axis, it is first reached at 3.58 eV along a, 7.55 eV along b and 7.58 eV along c. In between, the strongest absorption falls back to 0.00 per μm, at 3.93 eV.", "Up to 10 eV, the mean ε₂, smoothed by 0.1 eV, has a peak of 0.93 at 8.7 eV.", "A weaker band lies below the main absorption, and the onset at 1 per μm may be either's.", "The remaining notes are on the crystal's structure and ground state.", "The magnetic order is undecided, since the lowest states are too close to rank with confidence."]}, "run_times": {"this_property": ["HSE06 single point with band energies (18 atoms, 3×3×3 k-mesh, bands at 5 k-points, spin-polarised): 1.7 min on 16 vCPUs (Intel Xeon).", "r²SCAN+U single point with independent-particle optics (18 atoms, 128 k-points, 156 bands, k·p interpolation between the k-points, spin-polarised): 77 s on 16 vCPUs (Intel Xeon).", "r²SCAN+U single point with independent-particle optics (18 atoms, 128 k-points, 1 k-point for the optics, 48 empty bands, spin-polarised): 40 s on 16 vCPUs (Intel Xeon).", "Together these used 59 vCPU-minutes."]}}